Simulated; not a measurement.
{"formula": "MnCoNi14", "space_group": "Amm2", "property": "plasma frequency and Fermi velocity", "method": {"name": "r²SCAN", "program": "The DFT code and BoltzTraP2 26.3.1", "known_error": "In our tests on 28 metals, its plasma frequencies missed the measured ones by 13% in the median and were mostly too high, most of all in the magnets Fe and FeSn, at 1.7 and 2.6 times the measured."}, "notes": ["BoltzTraP2 interpolated the bands from 3848 irreducible k-points. The sums over the Fermi surface are at 300 K, without spin–orbit coupling. The plasma frequency is Drude's, unscreened. All electrons are taken to have one mean free path λ, which isn't calculated. Correlations that make electrons heavier are left out.", "These are the figures of the magnetic order that is given, and can change much with that order.", "The remaining notes are on the crystal's structure and ground state.", "r²SCAN puts the magnetic metals Cr, Fe and Co too low in energy beside many of their compounds, so one that has been made can seem unstable, most of all where that element is among its competing phases.", "r²SCAN can give a metal moments that are too large, or that the real one lacks, and can choose the wrong order."], "values": {"plasma_frequency_eV": 5.54, "rms_fermi_velocity_1e5_m_per_s": 3.49, "resistivity_times_mean_free_path_1e-16_ohm_m2": 8.24, "lowest_plasma_frequency_eV": 5.08, "highest_plasma_frequency_eV": 5.8, "resistivity_times_mean_free_path_along_best_axis_1e-16_ohm_m2": 7.08, "resistivity_times_mean_free_path_along_worst_axis_1e-16_ohm_m2": 11.0, "spin_polarisation_of_current_percent": 65}, "structure": {"cell": {"a": 8.098, "b": 4.942, "c": 8.563}, "sites": [["Mn", "2a", 0, 0, 0], ["Co", "2a", 0, 0, 0.4989], ["Ni", "2b", 0.5, 0, 0.1693], ["Ni", "2b", 0.5, 0, 0.6684], ["Ni", "4c", 0.2475, 0, 0.3364], ["Ni", "4c", 0.2522, 0, 0.8356], ["Ni", "4d", 0, 0.2494, 0.7495], ["Ni", "4e", 0.5, 0.2489, 0.4173], ["Ni", "8f", 0.2514, 0.2489, 0.5857]], "relaxed_in": "r²SCAN", "starting_structure": "a calculated one from the Alexandria database"}, "ground_state": {"method": "r²SCAN", "program": "dft", "energy_above_hull_meV_per_atom": 38, "magnetic_order": "ferromagnetic"}, "notes_on_the_results": {"notes": ["The plasma frequency is 5.80 eV along c, 5.71 along b and 5.08 along a, with a root mean square of 5.54.", "The resistivity times λ is 7.08 × 10⁻¹⁶ Ω m² along c, 7.60 along b and 11.0 along a, with a harmonic mean of 8.24.", "The mean plasma frequency is 5.02 eV for the majority spin and 2.33 eV for the minority spin, which add in squares. In these sums the two spins have 0.15 and 0.89 states per eV and atom, with root-mean-square velocities of 8.37 and 1.58 × 10⁵ m/s. With one relaxation time, the current's spin polarisation is 65%, in favour of the majority spin."]}, "run_times": {"this_property": ["r²SCAN single point with band energies, 35 runs (16 atoms, 1,296 k-points, spin-polarised): from 3.0 min (bands at 241 k-points) to 8.9 min (bands at 178 k-points) on 16 vCPUs (Intel Xeon), summing to 2.9 h.", "BoltzTraP2, band interpolation and Boltzmann transport, 4 runs (16 atoms): from 42 s (30 bands, 221 irreducible k-points) to 52 s (31 bands, 1,379 irreducible k-points) on 4 vCPUs (Intel Xeon), summing to 3.2 min.", "BoltzTraP2, band interpolation and Boltzmann transport (16 atoms, 31 bands, 3,848 irreducible k-points): 1.8 min on 32 vCPUs (Intel Xeon).", "Together these used 47 vCPU-hours."]}}